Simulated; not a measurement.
{"formula": "Sc2TiZn", "space_group": "P4/mmm", "property": "electric field gradients and quadrupole couplings", "method": {"name": "r²SCAN", "program": "dft", "known_error": "In our tests on 74 crystals, none a known magnet or with a U, 83 quadrupole couplings lay typically 10% from the measured ones, but small ones can be far off, and in four salts with nearly degenerate d orbitals Fe's Mössbauer splittings were mostly 1.6 to 3 times too large."}, "notes": ["The gradients are for atoms at rest. Vzz is the tensor's principal value of largest size. A coupling is the size of eQVzz/h, for the isotope's tabulated quadrupole moment Q (Stone, IAEA, INDC(NDS)-0833, 2021).", "The gradients are those of the magnetic state, whose order, uneven filling of the orbitals or slight distortion can give a site a gradient or an asymmetry that the structure's symmetry forbids. Where it makes a site's atoms differ, the largest is given. An NQR line leaves out the hyperfine field of that order, which would split it.", "The remaining notes are on the crystal's structure and ground state.", "r²SCAN can give a metal moments that are too large, or that the real one lacks, and can choose the wrong order."], "caution": "Some of these results are doubtful; see the notes after them.", "structure": {"cell": {"a": 3.191, "c": 7.827}, "sites": [["Sc", "2g", 0, 0, 0.2654], ["Ti", "1c", 0.5, 0.5, 0], ["Zn", "1d", 0.5, 0.5, 0.5]], "relaxed_in": "r²SCAN", "starting_structure": "a calculated one from the Alexandria database"}, "values": {"sites": {"Sc": {"Vzz_1e21_V_per_m2": -1.23, "asymmetry": 0.0, "Vzz_axis": "along c", "isotope": "45Sc", "quadrupole_coupling_size_MHz": 6.55, "highest_NQR_line_MHz": 1.4}, "Ti": {"Vzz_1e21_V_per_m2": -0.04, "asymmetry": 0.0, "isotope": "49Ti", "quadrupole_coupling_size_MHz": 0.254, "highest_NQR_line_MHz": 0.054}, "Zn": {"Vzz_1e21_V_per_m2": -2.61, "asymmetry": 0.0, "isotope": "67Zn", "quadrupole_coupling_size_MHz": 7.69, "highest_NQR_line_MHz": 2.31}}}, "ground_state": {"method": "r²SCAN", "program": "dft", "energy_above_hull_meV_per_atom": 68, "magnetic_order": "antiferromagnetic"}, "notes_on_the_results": {"notes": ["At Ti and Zn, a coarser mesh of k-points may change the gradient by up to a quarter, or by 0.04 × 10²¹ V/m² where it is small."]}, "run_times": {"this_property": ["r²SCAN single point with electric field gradients, 2 runs (8 atoms, spin-polarised): 30 s (1,152 k-points) and 40 s (2,366 k-points) on 16 vCPUs (Intel Xeon)."]}}